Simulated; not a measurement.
{"series": "Core levels of the products of the adsorption of NH on α-Al₂O₃(0001)", "what_changes": "how the surface is ended", "about": "These values are gathered from the members' own records, and the series may have further members that aren't given here. A pair of members is compared in the methods that have both. The methods disagree on it if two put it in opposite orders, each by more than any stated margin, and it's otherwise too close to tell if one is within that margin. Signs are counted likewise. A percentage is null where the mean size is within the margin. Agreement between methods doesn't show that they're right.", "quantities": [{"quantity": "N 1s binding energy from the clean face's vacuum level, in eV", "methods_and_checks": ["Plane-wave PAW DFT in VASP 6.6.1, as the difference of total energies with and without a core hole, corrected on a surface for the hole's periodic images. Each functional takes the same structure, which r²SCAN+rVV10 in our DFT code relaxed, mostly from a learned potential's proposal. Each element's binding energies are tied to one measured line, so the functionals' agreement on their size shows little, and it's their changes between members that test them. The runs have a frozen core, and on our test molecules r²SCAN's 2p shifts of Al, Si, P and S were on average 6 to 7% larger than all-electron PySCF's, by up to 0.6 eV, and some metals' were off by as large a share or more. A small shift whose initial- and final-state parts nearly cancel can be off by a larger one. A member with unlike atoms of an element gives the sort that its note names. Unless the quantity names an element, that atom can be of another element from one member to the next, as the one that binds comes first. Outside metals each face has its own zero, its vacuum level, so a change of binding energy between faces includes that of their potentials, and spectra wouldn't show it as it stands. Members can differ in their site and coverage, and their own records have the known errors."], "members": [{"member": "fluorinated α-Al₂O₃(0001), with 15.3 bridging F per nm²", "note": "1s of N in NH, bonded to H, and to F and 2 Al of the surface; its sort is unchecked against measurements", "r²SCAN": 406.85, "HSE06": 407.0, "PBEsol": 406.82}, {"member": "hydroxylated α-Al₂O₃(0001), with 15.3 bridging OH per nm²", "note": "1s of N in NH2, bonded to 2 H, and to O of the surface", "r²SCAN": 404.53, "HSE06": 404.58, "PBEsol": 404.49}], "agreement": {"margin": 0.1, "all methods": {"on_each_member's_sign": {"agree": 2, "disagree": 0}, "on_each_pair's_order": {"agree": 1, "disagree": 0}}, "HSE06 against r²SCAN": {"on_each_member's_sign": {"agree": 2, "disagree": 0}, "on_each_pair's_order": {"agree": 1, "disagree": 0}, "mean_difference": 0.1, "mean_absolute_difference_as_percent_of_the_mean_size": 0.0, "mean_absolute_difference_in_changes_between_members_as_percent_of_their_mean_size": 4.3}, "PBEsol against r²SCAN": {"on_each_member's_sign": {"agree": 2, "disagree": 0}, "on_each_pair's_order": {"agree": 1, "disagree": 0}, "mean_difference": -0.035, "mean_absolute_difference_as_percent_of_the_mean_size": 0.0, "mean_absolute_difference_in_changes_between_members_as_percent_of_their_mean_size": 0.4}}}, {"quantity": "shift from the substrate's own line, of a surface atom that the species has changed, in eV", "methods_and_checks": ["Plane-wave PAW DFT in VASP 6.6.1, as the difference of total energies with and without a core hole, corrected on a surface for the hole's periodic images. Each functional takes the same structure, which r²SCAN+rVV10 in our DFT code relaxed, mostly from a learned potential's proposal. Each element's binding energies are tied to one measured line, so the functionals' agreement on their size shows little, and it's their changes between members that test them. The runs have a frozen core, and on our test molecules r²SCAN's 2p shifts of Al, Si, P and S were on average 6 to 7% larger than all-electron PySCF's, by up to 0.6 eV, and some metals' were off by as large a share or more. A small shift whose initial- and final-state parts nearly cancel can be off by a larger one. A member with unlike atoms of an element gives the sort that its note names. Unless the quantity names an element, that atom can be of another element from one member to the next, as the one that binds comes first. Outside metals each face has its own zero, its vacuum level, so a change of binding energy between faces includes that of their potentials, and spectra wouldn't show it as it stands. Members can differ in their site and coverage, and their own records have the known errors."], "members": [{"member": "fluorinated α-Al₂O₃(0001), with 15.3 bridging F per nm²", "note": "2p3/2 of surface Al bonded to 2 F and 3 O, and to N of the species; its sort is unchecked against measurements", "r²SCAN": -0.15, "HSE06": -0.16, "PBEsol": -0.15}, {"member": "hydroxylated α-Al₂O₃(0001), with 15.3 bridging OH per nm²", "note": "1s of surface O bonded to 2 Al, and to N of the species", "r²SCAN": 1.9, "HSE06": 1.93, "PBEsol": 1.92}], "agreement": {"margin": 0.1, "all methods": {"on_each_member's_sign": {"agree": 2, "disagree": 0}, "on_each_pair's_order": {"agree": 1, "disagree": 0}}, "HSE06 against r²SCAN": {"on_each_member's_sign": {"agree": 2, "disagree": 0}, "on_each_pair's_order": {"agree": 1, "disagree": 0}, "mean_difference": 0.01, "mean_absolute_difference_as_percent_of_the_mean_size": 2.0, "mean_absolute_difference_in_changes_between_members_as_percent_of_their_mean_size": 2.0}, "PBEsol against r²SCAN": {"on_each_member's_sign": {"agree": 2, "disagree": 0}, "on_each_pair's_order": {"agree": 1, "disagree": 0}, "mean_difference": 0.01, "mean_absolute_difference_as_percent_of_the_mean_size": 1.0, "mean_absolute_difference_in_changes_between_members_as_percent_of_their_mean_size": 1.0}}}]}